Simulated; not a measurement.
{"formula": "Cs2NaC6N9", "space_group": "P6_3/m", "property": "surface energy and band edges", "of": {"face": "(1 0 -1 1)", "terminations": ["half a plane of N, with C at 0.34 Å beneath it as cut", "half a plane of N, with Cs at 0.19 Å beneath it as cut"]}, "method": {"name": "r²SCAN on a slab", "program": "dft"}, "notes": ["The cut leaves half of one plane on each side, and a face that ends in a whole plane can have very different values.", "The cut breaks 16.1 Cs–N (3.25 to 3.78 Å), 4.5 Cs–C (3.64 Å) and 2.7 Na–N (2.47 Å) bonds per nm², for the two new faces together.", "The slab's two sides differ, so its energy and stress are their means, and any pair of numbers is in the order of the terminations.", "The slab is bare and stoichiometric. A learned potential (PET-OMat) chose its cut.", "The remaining notes are on the crystal's structure and ground state.", "The gap in r²SCAN is typically 20 to 30% too narrow, by our tests."], "caution": "Some of these results are doubtful; see the notes after them.", "structure": {"cell": {"a": 7.01, "c": 14.721}, "sites": [["Cs", "4f", "1/3", "2/3", 0.0716], ["Na", "2b", 0, 0, 0], ["C", "12i", 0.1442, 0.3403, 0.6726], ["N", "6h", 0.357, 0.2907, 0.25], ["N", "12i", 0.13, 0.8025, 0.5984]], "relaxed_in": "r²SCAN", "starting_structure": "a calculated one from the Materials Project", "slab": {"atoms": 108, "thickness_A": 16.8, "surface_cell": {"a": 7.01, "b": 16.3, "gamma": 77.6}}}, "values": {"mean_surface_energy_J_per_m2": null, "ionisation_energy_eV": null, "electron_affinity_eV": null}, "ground_state": {"method": "r²SCAN", "program": "dft", "energy_above_hull_meV_per_atom": 118, "magnetic_order": "none"}, "notes_on_the_results": {"notes": ["As cut, the slab has an electric field inside, from a polar cut or from charge that passes between its sides, and it wasn't relaxed. Another termination of this face needn't have one. Such a field tilts a slab's levels, and makes its energy depend on its thickness. So its figures are unreliable, and none is given as a value."], "on_the_method": {"known_error": "None applies, since it gives no value."}}, "run_times": {"this_property": ["The learned potential PET-OMat, first guess at the structure, which DFT may not use (36 atoms): 16 s on 4 vCPUs (AMD EPYC).", "The learned potential PET-OMat, screening and relaxations of candidate slabs, 6 runs: from 11 s (at most 128 atoms) to 21 min (at most 200 atoms, 6 faces) on 16 vCPUs (AMD EPYC), summing to 63 min.", "r²SCAN relaxation in a fixed cell, 10 runs (cell with vacuum): from 36 s (108 atoms, 6 k-points, 4 steps) to 4.5 min (288 atoms, 2 k-points, 8 steps) on 16 vCPUs (AMD EPYC), summing to 23 min.", "r²SCAN single point, 22 runs: from 11 s (72 atoms, 2 k-points, cell with vacuum) to 16 min (108 atoms, 32 k-points, cell with vacuum) on 16 vCPUs, summing to 59 min.", "r²SCAN single point, 3 runs (36 atoms): from 41 s (24 k-points) to 50 s (30 k-points) on 4 vCPUs (Intel Xeon), summing to 2.3 min.", "r²SCAN single point with band energies, 5 runs (cell with vacuum): from 48 s (108 atoms, 6 k-points, bands at 14 k-points) to 11 min (288 atoms, 4 k-points, bands at 9 k-points) on 16 vCPUs, summing to 25 min.", "r²SCAN single point with band energies (36 atoms, 18 k-points, bands at 1 k-point): 23 s on 4 vCPUs (Intel Xeon).", "HSE06 single point, 6 runs: from 22 s (36 atoms, 18 k-points) to 12 min (180 atoms, 1 k-point, cell with vacuum) on 16 vCPUs, summing to 18 min.", "Together these used 50 vCPU-hours.", "These runs were for 7 cuts of its faces together."]}}